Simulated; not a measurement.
{"formula": "Ho2Sn2O7", "space_group": "Fd-3m", "property": "relaxed structure and formation energy", "method": {"name": "r²SCAN", "program": "our DFT code", "known_error": "On compounds of trivalent lanthanides with 4f in the core in our tests, it missed measured volumes by 1.5% and five formation enthalpies by 0.1 eV per atom on average. Its competing phases and elements may have used any of our builds. Put on one zero, their energies agreed within 0.13 meV per atom in nine of ten, but about one magnetic run in fifty ended in another state."}, "notes": ["A learned potential took the relaxation's first steps, and DFT finished it. No distortion of lower symmetry was looked for, except any that an order of spins or orbitals brings, so the crystal may be unstable against one.", "The values with spin–orbit coupling rest on a further run, with no atom moved. All the others leave it out. In our tests on six compounds, our DFT code and VASP differed by 0.01 eV per atom on average in the coupling's effect on the formation energy.", "The hull is built from a list of measured and predicted phases of these elements, in the same method. Most of those were relaxed by a learned potential and then loosely by DFT, which in a few left the potential's cell as it was.", "A label such as O1 counts that element's sites, in the structure's order.", "Our list of phases has no other structure of this formula, so none was compared.", "Ho is calculated as trivalent, with its 4f electrons held in the core, so their moment and levels are left out. Its PAW file is pslibrary's, regenerated with an added f projector that was set by agreement with VASP.", "Holding 4f in the core leaves false steps in formation energy from one lanthanide to the next. In our tests against measurement, and relative to La₂O₃, the sesquioxides in plain r²SCAN are bound too weakly by 0.4 eV for each Pr, 0.25 for Nd and 0.1 for Sm, and too strongly by up to 0.1 for Tb to Er and 0.2 for Tm. Gd's and Lu's, with 4f in the valence, are 0.15 and 0.2 too weak on that scale. The steps are smaller in alloys. The energy above the hull mostly cancels these steps. A frozen 4f shell overstates the lanthanides' contraction. In our r²SCAN tests against measured cells, insulators' volumes were typically 2% too large with Pr or Nd and 1 to 2% too small with Dy to Tm, against 0.5% too large with Y, La or Lu.", "The gap in r²SCAN is usually too narrow, but the 4f levels that are left out, above all Pr's and Tb's, can really lie inside a wide gap, and make the real one narrower still.", "Its values with spin–orbit coupling are our DFT code's without it, plus the changes that VASP finds in r²SCAN, since our DFT code can't add it with our PAW files that hold 4f electrons in the core."], "structure": {"origin_choice": 2, "cell": {"a": 10.355}, "sites": [["Ho", "16c", 0, 0, 0], ["Sn", "16d", 0.5, 0.5, 0.5], ["O", "8a", 0.125, 0.125, 0.125], ["O", "48f", 0.4112, 0.125, 0.125]], "relaxed_in": "r²SCAN", "before_relaxation": {"source": "a calculated one from the Materials Project", "space_group": "Fd-3m", "origin_choice": 2, "cell": {"a": 10.368}, "sites": [["Ho", "16c", 0, 0, 0], ["Sn", "16d", 0.5, 0.5, 0.5], ["O", "8a", 0.125, 0.125, 0.125], ["O", "48f", 0.4111, 0.125, 0.125]]}}, "values": {"formation_energy_eV_per_atom": -2.872, "energy_above_hull_meV_per_atom": 0, "band_gap_eV": 3.59, "gap_is_direct": true, "least_direct_gap_eV": 3.59, "density_g_per_cm3": 8.13, "volume_Å3_per_atom": 12.62, "magnetic_order_without_4f_moments": "none", "formation_energy_with_spin_orbit_eV_per_atom": -2.862, "band_gap_with_spin_orbit_eV": 3.57, "least_direct_gap_with_spin_orbit_eV": 3.57, "dimensions_of_bonding": 3, "is_polar": false, "nearest_neighbours_Å": {"Sn–O": 2.05, "Ho–O": 2.24}, "neighbours": {"Ho": "8 O (2 at 2.24 and 6 at 2.48 Å) [distorted HoO₈ cube]", "Sn": "6 O at 2.05 Å [SnO₆ octahedron, angles 80 to 100°]", "O1": "4 Ho at 2.24 Å", "O2": "2 Sn at 2.05 Å (127° apart) and 2 Ho at 2.48 Å"}, "shortest_distances_of_other_pairs_Å": {"Ho–Ho": 3.66, "Ho–Sn": 3.66, "Sn–Sn": 3.66}, "lowest_mixture_of_other_formulas": [{"formula": "SnO2", "space_group": "P4_2/mnm", "share_of_atoms": 0.545, "formation_energy_eV_per_atom": -1.869, "structure_is_from": "the Materials Project"}, {"formula": "Ho2O3", "space_group": "Ia-3", "share_of_atoms": 0.455, "formation_energy_eV_per_atom": -3.946, "structure_is_from": "the Materials Project"}], "energy_above_that_mixture_meV_per_atom": -59}, "measured": ["Measurements find no magnetic order (a spin ice; quoted by Sanders et al., arXiv:1611.08548, 2016). The calculation holds the 4f electrons of Ho in the core, and so leaves out their moments."], "notes_on_the_results": {"notes": ["Through its 8 O, Ho shares edges with 6 Ho and 6 Sn. Through its 6 O, Sn shares edges with 6 Ho, and corners with 6 Sn (Sn–O–Sn 127°).", "The formation energy is relative to hcp Ho (taken without spin, though weak 5d moments would lower that metal by about 20 meV per atom in r²SCAN with 4f frozen), grey Sn and O₂ molecules.", "The relaxed crystal is itself among the listed phases, one from the Materials Project, and the Materials Project or the COD lists a sample in its space group.", "No moments survive from a start with parallel spins.", "The band gap is direct, at Γ.", "In VASP's r²SCAN, the gap with spin–orbit coupling is 3.58 eV, against 3.59 eV without it."]}, "run_times": {"relaxation_and_ground_state": ["The learned potential PET-OMat, first guess at the structure, which DFT may not use (22 atoms): 10 s on 4 vCPUs (AMD EPYC).", "Our DFT code, r²SCAN single point, 2 runs (22 atoms): 8 s (4×4×4 k-mesh, spin-polarised) and 10 s (5×5×5 k-mesh) on 4 vCPUs.", "Our DFT code, r²SCAN relaxation (22 atoms, 4×4×4 k-mesh, 5 steps): 10 s on 4 vCPUs (AMD EPYC 9R45).", "Our DFT code, r²SCAN single point with band energies, 2 runs (22 atoms, 4×4×4 k-mesh): 4 s (bands at 2 k-points) and 9 s (bands at 20 k-points) on 4 vCPUs (AMD EPYC 9R45)."]}}